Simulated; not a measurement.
{"formula": "YAgP2Se6", "space_group": "P-31c", "property": "refractive index and optical absorption", "method": {"name": "r²SCAN+rVV10 by independent particles, moved to HSE06's gap, without excitons, local fields, phonons or spin–orbit coupling", "program": "dft", "known_error": "In our tests on 54 crystals with direct gaps over 1.2 eV, it missed the refractive index measured below the gap by 3% on average, while Abbe numbers were about a quarter too high, and absorption near the edge was often only half the measured."}, "notes": ["Local fields would lower the index and the absorption most for light polarised perpendicular to its layers. In our tests on four layered semiconductors, that index less the one within the layers was 0.2 to 0.6 too high, so a large birefringence may be half the real one, and a small one many times too small or of the wrong sign.", "The onsets share the error of HSE06's gap. In our tests on 80 compounds of Cu or Ag, HSE06 missed the measured gap by 0.35 eV on average, and was usually too narrow.", "Coordinates of k are in the reciprocal axes of the conventional cell.", "The remaining notes are on the crystal's structure and ground state.", "r²SCAN+rVV10 puts Cu's and Ag's filled d levels too high, so such a compound's gap is typically 0.6 to 1.1 eV too narrow, and can close."], "structure": {"cell": {"a": 6.601, "c": 13.504}, "sites": [["Ag", "2c", "1/3", "2/3", 0.25], ["Y", "2a", 0, 0, 0.25], ["P", "4f", "1/3", "2/3", 0.6663], ["Se", "12i", 0.0195, 0.3477, 0.6173]], "relaxed_in": "r²SCAN+rVV10", "starting_structure": "a guess, made by putting other elements into another crystal's structure, and relaxing or resizing it with learned potentials"}, "values": {"refractive_index_at_long_wavelengths": 2.65, "electronic_permittivity": 7.02, "refractive_index_at_589_nm": 2.9, "refractive_index_at_589_nm_by_polarisation": {"across c": 3.01, "along c": 2.65}, "birefringence_at_long_wavelengths": 0.279, "birefringence_at_589_nm": 0.359, "abbe_number": null, "onset_of_direct_absorption_at_1_per_μm_eV": 2.59, "onset_above_band_gap_eV": 0.18, "onset_of_direct_absorption_at_10_per_μm_eV": 3.0, "direct_absorption_at_589_nm_per_μm": 0, "efficiency_of_an_ideal_solar_cell_0.5_μm_thick_by_direct_absorption_percent": 10.1}, "ground_state": {"method": "r²SCAN+rVV10", "program": "dft", "energy_above_hull_meV_per_atom": 0, "magnetic_order": "none"}, "notes_on_the_results": {"notes": ["Every transition is moved up by 0.60 eV, which makes the least direct gap 2.54 eV, as in HSE06. The band gap in HSE06 is 2.41 eV, and without phonons nothing is absorbed between the two.", "The transition across r²SCAN+rVV10's least direct gap, at a point near k = (0.62, −0.29, 0.33), is weak: its Kane energy 2|p|²/m is 0.04 eV, as a mean over polarisations (0.05 across c and 0.03 along c). That is summed over the 2 transitions within about 0.03 eV of the lowest. The first transition at that point whose mean Kane energy is 1 eV or more lies 1.16 eV higher.", "Up to 10 eV, the mean ε₂, smoothed, has peaks of 11 at 4.0 eV, 8.4 at 5.9 eV and 8.9 at 7.4 eV.", "The mean index rises by 0.3156 from 656 to 486 nm, for an Abbe number of 6.0, which doesn't count, since the crystal absorbs at or near those wavelengths.", "Sunlight (AM1.5G) offers 7.3 mA/cm² above the band gap of 2.41 eV, of which a film 500 nm thick on a mirror, with no reflection at its front, absorbs 5.2 by direct transitions. With only the radiative loss of a perfect absorber with that gap, a film's efficiency would be 10.1%."]}, "run_times": {"this_property": ["HSE06 single point with band energies (20 atoms, 32 k-points, bands at 4 k-points): 66 s on 16 vCPUs (AMD EPYC).", "r²SCAN+rVV10 single point with independent-particle optics, 2 runs (20 atoms, 48 k-points): 49 s (1 k-point for the optics, 46 empty bands) and 15 min (103 empty bands) on 4 vCPUs (AMD EPYC).", "Together these used 79 vCPU-minutes."]}}